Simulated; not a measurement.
{"formula": "RhSi2O(PO4)3", "space_group": "P321", "property": "spin–orbit splittings at the band edges", "method": {"name": "r²SCAN with spin–orbit coupling", "program": "dft", "known_error": "In our tests on 11 semiconductors with no atom heavier than tellurium, r²SCAN's split-off energies were typically 5% under the measured ones (in Carrier and Wei, arXiv:cond-mat/0403409), while its gaps are usually too narrow, and its spin splittings have had only one test against measurement (Sakano et al., arXiv:1205.3005)."}, "notes": ["The bands, and so the gap, were made self-consistent with spin–orbit coupling, with no atom moved.", "Coordinates of k are in the reciprocal axes of the conventional cell.", "The remaining notes are on the crystal's structure and ground state.", "In our tests on compounds of Rh, Ir, Pd, Pt or Au with oxygen or a halogen, the gap in r²SCAN was typically 30 to 50% narrower than HSE06's, which may itself be too wide."], "values": {"r²SCAN_gap_without_the_coupling_eV": 2.7, "r²SCAN_gap_with_the_coupling_eV": 2.69, "valence_top_at": "K", "conduction_bottom_at": "near k = (0.08, 0.42, 0.08)", "valence_spin_splitting_meV": 0, "conduction_spin_splitting_meV": 1, "conduction_spin_splitting_coefficient_α_eV_Å": "under 0.05"}, "structure": {"cell": {"a": 8.124, "c": 8.752}, "sites": [["Rh", "2c", 0, 0, 0.2455], ["Si", "2d", "1/3", "2/3", 0.1343], ["Si", "2d", "1/3", "2/3", 0.4991], ["P", "3e", 0.2871, 0, 0], ["P", "3f", 0.7193, 0, 0.5], ["O", "2d", "1/3", "2/3", 0.3171], ["O", "6g", 0.0986, 0.8601, 0.3734], ["O", "6g", 0.1029, 0.2438, 0.8775], ["O", "6g", 0.1462, 0.4818, 0.0726], ["O", "6g", 0.153, 0.6755, 0.5693]], "relaxed_in": "r²SCAN", "starting_structure": "a calculated one from the Materials Project"}, "ground_state": {"method": "r²SCAN", "program": "dft", "energy_above_hull_meV_per_atom": 6, "magnetic_order": "none"}, "notes_on_the_results": {"notes": ["Without the coupling, the valence edge at K has three levels within 160 meV. With it, the second pair of levels there lies 93 meV lower than the first, and the third 252 meV lower. The closest fit to one threefold level has a split-off energy of 175 meV. That doesn't count as a value, since the fit misses one of the levels by 19 meV.", "Without the coupling, the conduction edge isn't a threefold level that lies clear of the other bands, so it gets no split-off energy.", "Spins at the valence edge: the band's two branches lie within 1 meV of each other. The edge is a valley away from the k-points at which time reversal makes them meet, so it has no linear coefficient.", "Spins at the conduction edge: the band's two branches lie within 1 meV of each other. Near M they have no splitting that is linear in k, or one with a coefficient under 0.05 eV Å. The fit gives about 0.005, which is too small to be resolved here."]}, "run_times": {"this_property": ["r²SCAN+SOC single point with band energies (38 atoms, 18 k-points, with a search for the band edges over many further k-points): 2.0 min on 16 vCPUs (AMD EPYC)."]}}